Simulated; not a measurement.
{"material": "amorphous In₅₂Zn₄₈ oxide", "nominal_atomic_percent": {"In": 23.01, "O": 55.75, "Zn": 21.24}, "how_its_cells_were_made": "The learned potential PET-MAD-S 1.6 cooled 6 melts of about 100 atoms (starting temperature 2900 to 3500 K) at 63 to 78 K/ps, with its pressure corrected to DFT's, to 45% of their starting temperature, and then to 300 K in a few ps. VASP, in r²SCAN+rVV10 without spin, then relaxed each glass's atoms and volume at 0 K. Springs kept the hot anions from pairing. So fast a quench leaves more disorder than a real glass has, and the composition may really crystallise or unmix.", "cell": "Number 3 of 6. One cell's values scatter about the glass's.", "atoms_in_the_cell": {"In": 24, "O": 57, "Zn": 21}, "structure": {"method": "A learned potential's quench, last relaxed in r²SCAN+rVV10 by our DFT code.", "cubic_cell_side_angstrom": 10.892, "positions_angstrom": {"In": [[9.22, 3.22, 4.8], [3.86, 4.83, 3.03], [7.96, 0.12, 4.84], [1.47, 9.53, 0.85], [2.57, 9.85, 8.72], [0.1, 0.63, 3.17], [4.59, 2.17, 9.22], [7.21, 7.88, 10.46], [1.15, 5.75, 5.53], [9.91, 6.29, 10.74], [7.78, 3.25, 10.07], [10.13, 0.05, 7.04], [7.1, 2.62, 7.12], [4.9, 10.68, 6.56], [3.97, 0.36, 2.98], [4.21, 7.6, 1.7], [9.48, 5.6, 7.67], [7.07, 8.34, 7.12], [7.51, 5.6, 2.11], [10.1, 0.75, 10.75], [2.04, 6.61, 10.79], [9.12, 7.5, 4.93], [5.92, 2.76, 4.13], [4.03, 7.8, 5.33]], "O": [[8.6, 7.38, 1.09], [5.94, 4.18, 2.5], [10.41, 2.5, 9.68], [9.07, 4.42, 3.11], [0.51, 8.05, 10.45], [0.97, 1.33, 7.14], [7.97, 6.58, 6.45], [7.23, 3.87, 5.34], [8.32, 1.66, 0.68], [2.09, 7.79, 1.79], [0.94, 2.19, 4.45], [3.38, 5.96, 9.31], [7.36, 6.88, 3.82], [5.65, 3.62, 10.51], [2.05, 7.55, 4.99], [2.47, 3.03, 9.83], [0.27, 2.35, 1.57], [9.04, 1.49, 3.53], [8.94, 7.32, 9.11], [3.52, 10.85, 4.96], [5.82, 1.29, 2.59], [6.84, 9.93, 0.04], [0.74, 9.46, 7.7], [3.36, 8.98, 10.54], [10.4, 7.73, 3.37], [1.38, 0.25, 10.25], [4.9, 6.16, 6.38], [4.33, 1.07, 0.16], [1.7, 5.06, 3.61], [4.13, 3.6, 4.67], [3.69, 8.74, 7.28], [10.64, 7.06, 6.39], [8.74, 9.4, 6.0], [5.1, 3.17, 7.51], [0.27, 10.43, 5.05], [8.15, 4.12, 8.23], [0.22, 5.35, 9.12], [3.67, 0.6, 8.09], [4.59, 6.79, 3.57], [8.6, 4.66, 0.44], [4.94, 9.48, 2.23], [9.4, 10.49, 9.07], [6.14, 7.48, 8.78], [6.54, 10.19, 7.73], [6.83, 1.7, 9.02], [2.06, 0.15, 2.21], [10.41, 4.37, 6.05], [10.39, 10.28, 1.49], [6.25, 1.16, 5.5], [7.81, 9.84, 3.05], [5.96, 6.7, 0.77], [5.81, 8.95, 5.36], [3.52, 5.62, 1.1], [0.6, 5.41, 0.94], [3.27, 2.72, 2.14], [8.87, 1.56, 6.3], [2.19, 4.44, 6.8]], "Zn": [[1.48, 3.25, 2.91], [1.88, 0.66, 5.51], [7.29, 0.27, 1.66], [0.85, 6.55, 2.69], [0.86, 8.73, 5.85], [0.93, 3.03, 6.27], [4.13, 4.34, 6.44], [5.14, 2.69, 1.26], [4.89, 10.12, 0.17], [9.3, 8.81, 2.18], [10.34, 8.66, 8.92], [2.03, 4.62, 8.71], [9.22, 2.98, 1.86], [4.4, 7.1, 8.15], [6.34, 8.57, 3.48], [0.38, 3.73, 10.87], [1.27, 1.82, 8.93], [4.88, 5.34, 10.61], [7.44, 10.82, 9.27], [2.44, 1.65, 0.65], [6.56, 5.75, 5.36]]}}, "density": {"method": "The volume that VASP's r²SCAN+rVV10 gave after the learned potential's quench.", "known_error": "It was 4% from the measured density (root mean square) in 45 oxide glasses and dense films.", "g_per_cm3": 6.48}, "thermal_conductivity": {"method": "Calculated by the harmonic theory of Allen and Feldman, in r²SCAN+rVV10 without spin, by our plane-wave PAW DFT code. That relaxed the cell's atoms again at its volume, to 0.003 eV/Å, and found its force constants by perturbation theory, at 500 eV and Γ. They were interpolated to 4×4×4 wavevectors, with the long-ranged forces of the Born charges. A mode's diffusivity sums its couplings to the others by the heat flux, and we gave that sum's delta function a Gaussian's standard deviation of 0.92 meV, which is four spacings of the lower half of the modes. The modes have Bose–Einstein statistics, and the structure is frozen at every temperature. Anharmonicity, the long free paths of sound waves, any electrons' heat and a film's interfaces are left out.", "known_error": "It usually reads low, and it failed its check on films. For about 55 bulk oxide glasses at room temperature, it gave a median 0.8 of the measured value, and 0.65 to 1.1 for eight in ten. About a quarter of those were measured as diffusivities, which we multiplied by our own heat capacities. For 19 oxide and nitride films the median was 0.8 too, but that range was 0.5 to 1.6, and it predicted the changes between one laboratory's films no better than assuming none. In–Zn and In–Ga–Zn oxides read 0.45 to 0.75, and no oxide of Hf or Zr could be checked. Other temperatures are nearly unchecked, and the cold values can be much lower still, as Si₃N₄'s was at 100 K.", "at_300_k_w_per_m_k": 0.802, "along_x_y_and_z_at_300_k_w_per_m_k": [0.763, 0.813, 0.831], "by_temperature_w_per_m_k": {"100 K": 0.477, "150 K": 0.612, "200 K": 0.702, "250 K": 0.762, "300 K": 0.802, "400 K": 0.85, "500 K": 0.876, "600 K": 0.891}}, "dielectric_response": {"method": "Perturbation theory in r²SCAN+rVV10 by our DFT code, on a shifted 2×2×2 mesh, with the ions' part from the harmonic modes at Γ. One soft mode can dominate that part in a cell.", "known_error": "These weren't themselves checked against measurements. In 356 oxide cells both constants were a median 2% above those of a method in VASP, whose static constant erred by about 25% against measured oxides. That one was 1.6 to 1.8 times too high for five of nine films with much La or Zr, and only 0.4 to 0.6 of the four highest measured constants, those of Nb₂O₅, SrTa₂O₆, LaLuO₃ and a bismuth borate.", "electronic_dielectric_constant": 4.52, "static_dielectric_constant": 16.3, "mean_born_charges_e": {"In": 3.21, "O": -2.14, "Zn": 2.15}}, "run_times": ["r²SCAN+rVV10 relaxation, perturbation theory with a field and Allen–Feldman sums in our DFT code (102 atoms): 733 s on 16 vCPUs (AMD EPYC)."]}